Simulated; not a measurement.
{"property": "binding energies and charge levels of a defect pair", "host": "θ-Al₂O₃", "formula": "Al2O3", "space_group": "C2/m", "defect": "Si on a site of Al next to a vacancy of Al", "symbol": "Si_Al–v_Al", "method": "The defects' values and the gaps are calculated by DFT, and not measured. The main ones are the hybrid HSE06's, with PBE0's and r²SCAN's beside them where those were obtained. The program is the DFT code, a plane-wave PAW code, at 420 eV, with one mean-value k-point in each supercell. In every functional the cell is held at r²SCAN's lattice, and the host's sites and the distances between them are r²SCAN's. At each charge r²SCAN relaxed many starts in the small cell (sites, bonds made or broken, spins and random moves), and the best of those in the main cell. HSE06 then relaxed the best few at the charges that might be stable, with further starts where a carrier might settle on one atom. PBE0, whose gap is wider, relaxed HSE06's lowest states again. Charged cells have Kumagai and Oba's correction (Phys. Rev. B 89, 195205), by our own code, with the static permittivity. Band edges are the perfect crystal's in the same functional, a hybrid's from a coarse mesh plus r²SCAN's change to a fine one, and they aren't shifted to the measured gap. As a check of the size, r²SCAN's lowest structures were relaxed again in the large cell. There is no spin–orbit coupling, dispersion term or vibrational energy. Each run's spin is collinear and fixed. Open shells with no net spin were tried only on dangling bonds in a covalent crystal, or where some moments had turned over by themselves. Holes on separate anions were mostly tried only with parallel spins, so their net spin is undecided.", "known_error": "Against 60 measured levels of pairs, most of them in Si and none a deep one in an oxide, this method's HSE06 missed by 0.09 eV on average and by at most 0.42, so close levels or spins may be in the wrong order, and 14 of the 60 came out metastable or at or beyond a band's edge. Against 18 measured binding energies HSE06 missed by 0.21 eV on average and by at most 0.74, nearly always binding too strongly. Other functionals' values weren't checked against measurements. Levels in wide-gap oxides and nitrides are probably less sure, since they move with the share of exact exchange. The large cell moved about 95% of r²SCAN's levels and bindings by 0.09 eV or less, though it tends to move a layered host's further. Searching 61 defects again, with three times the random moves, found a lower state in HSE06 for 5 of them, by 0.2 to 0.5 eV, and at 7 of 183 stable charges.", "definitions": "The two parts are nearest neighbours of their kinds of site, and an interstitial lies beside its partner or on an atom beside it. A binding energy is the separate parts' energy less the pair's, so it's positive where they attract. At a fixed charge the parts share it in the cheapest way that their counted states allow, which may leave a hole (h⁺) or an electron (e⁻) to the crystal. At a given Fermi level each has its own stable charge, and electrons come and go at that level. A neutral defect is the lowest of its neutral state and its charged ones with their carriers given to the crystal, at the band's edge or self-trapped. Each charge has the lowest sites, shape and spin that were found for it, so a level may join states on unlike sites. Levels are thermodynamic. Stable charges, structures and unlabelled values are HSE06's. A level at or just beyond an edge is of a localised state, and may lie inside the real gap, above all where HSE06's is too narrow. Another functional's values are for the same charges, from its own valence band, and may lie outside its own gap. They're left out where no such state was obtained in it, or its lowest isn't counted. A state isn't counted if a carrier has over 30% of its weight spread on the far half of the atoms, so shallow, hydrogen-like levels are missing, and such a donor or acceptor shows as charged across the gap. Nor is one in which the host breaks down at an extreme charge, by joining its anions with more holes than the parts bring or by further atoms leaving their sites, though most that have a milder charge's shape do count, as do most pairs with v_O at +2. Such states weren't searched in full. A state's energy is its cell's less the perfect cell's, with its electrons exchanged at the valence band's top and no reservoir for its atoms. Its nearest atoms are in Å from its middle. An atom's moment is the spin in its share of the cell, which can be a neighbour's dangling bond's. A small v is a vacancy.", "notes_with_values_in_HSE06_unless_they_name_another_method": ["Some of these results are doubtful; see the notes after them."], "band_gap_eV": {"HSE06": 6.57, "PBE0": 7.32, "r2SCAN": 5.55}, "binding_energies": {"at_fixed_charge": [{"reaction": "Si_Al(+1) + v_Al(+1) → Si_Al–v_Al(+2)", "binding_eV": {"HSE06": -0.91, "PBE0": -0.93}}, {"reaction": "Si_Al(+1) + v_Al(0) → Si_Al–v_Al(+1)", "binding_eV": {"HSE06": -0.16, "PBE0": -0.17, "r2SCAN": -0.16, "r2SCAN_in_the_large_cell": -0.17}}, {"reaction": "Si_Al(+1) + v_Al(-1) → Si_Al–v_Al(0)", "binding_eV": {"HSE06": 0.38, "PBE0": 0.36, "r2SCAN": 0.28, "r2SCAN_in_the_large_cell": 0.31}}, {"reaction": "Si_Al(+1) + v_Al(-2) → Si_Al–v_Al(-1)", "binding_eV": {"HSE06": 1.04, "PBE0": 1.03, "r2SCAN": 0.98, "r2SCAN_in_the_large_cell": 0.97}}, {"reaction": "Si_Al(+1) + v_Al(-3) → Si_Al–v_Al(-2)", "binding_eV": {"HSE06": 1.48, "PBE0": 1.48, "r2SCAN": 1.44, "r2SCAN_in_the_large_cell": 1.54}}], "by_fermi_level_in_HSE06": [{"fermi_level": "the valence band's top", "reaction": "Si_Al(+1) + v_Al(+2) + e⁻ → Si_Al–v_Al(+2)", "doubt": "Undecided, since in HSE06 it would move by -0.4 eV with the rearranged states that aren't counted.", "binding_eV": {"HSE06": -0.99}}, {"fermi_level": "mid-gap", "reaction": "Si_Al(+1) + v_Al(-3) → Si_Al–v_Al(-2)", "binding_eV": {"HSE06": 1.48}}, {"fermi_level": "the conduction band's bottom", "reaction": "Si_Al(-1) + v_Al(-3) → Si_Al–v_Al(-2) + 2 e⁻", "binding_eV": {"HSE06": 0.72}}], "between_neutral_defects_in_HSE06": {"binding_eV": {"HSE06": 5.46}, "with_their_carriers_in_the_crystal": []}}, "stable_charges_in_HSE06": [2, 1, 0, -1, -2], "charge_transition_levels": [{"transition": "(+2/+1)", "above_valence_band_eV": {"HSE06": 0.11, "PBE0": 0.49}, "below_conduction_band_in_HSE06_eV": 6.46}, {"transition": "(+1/0)", "above_valence_band_eV": {"HSE06": 0.63, "PBE0": 1.02, "r2SCAN": 0.01, "r2SCAN_in_the_large_cell": -0.04}, "below_conduction_band_in_HSE06_eV": 5.94}, {"transition": "(0/-1)", "above_valence_band_eV": {"HSE06": 1.23, "PBE0": 1.62, "r2SCAN": 0.47, "r2SCAN_in_the_large_cell": 0.45}, "below_conduction_band_in_HSE06_eV": 5.34}, {"transition": "(-1/-2)", "above_valence_band_eV": {"HSE06": 1.96, "PBE0": 2.35, "r2SCAN": 1.11, "r2SCAN_in_the_large_cell": 1.14}, "below_conduction_band_in_HSE06_eV": 4.61}], "parts_alone": {"Si_Al": {"stable_charges_in_HSE06": [1, -1], "charge_transition_levels": [{"transition": "(+1/-1)", "above_valence_band_eV": {"HSE06": 6.18, "PBE0": 6.58, "r2SCAN": 5.37, "r2SCAN_in_the_large_cell": 5.36}, "below_conduction_band_in_HSE06_eV": 0.38}], "levels_of_metastable_charges_between": [{"transition": "(+1/0)", "above_valence_band_eV": {"HSE06": 6.24, "PBE0": 6.64, "r2SCAN": 5.34, "r2SCAN_in_the_large_cell": 5.34}, "below_conduction_band_in_HSE06_eV": 0.33}, {"transition": "(0/-1)", "above_valence_band_eV": {"HSE06": 6.13, "PBE0": 6.52, "r2SCAN": 5.4, "r2SCAN_in_the_large_cell": 5.38}, "below_conduction_band_in_HSE06_eV": 0.44}]}, "v_Al": {"stable_charges_in_HSE06": [2, 1, 0, -1, -2, -3], "charge_transition_levels": [{"transition": "(+2/+1)", "above_valence_band_eV": {"HSE06": 0.08, "PBE0": 0.46}, "below_conduction_band_in_HSE06_eV": 6.49}, {"transition": "(+1/0)", "above_valence_band_eV": {"HSE06": 0.86, "PBE0": 1.25}, "below_conduction_band_in_HSE06_eV": 5.71}, {"transition": "(0/-1)", "above_valence_band_eV": {"HSE06": 1.17, "PBE0": 1.55, "r2SCAN": 0.45, "r2SCAN_in_the_large_cell": 0.44}, "below_conduction_band_in_HSE06_eV": 5.4}, {"transition": "(-1/-2)", "above_valence_band_eV": {"HSE06": 1.88, "PBE0": 2.29, "r2SCAN": 1.16, "r2SCAN_in_the_large_cell": 1.11}, "below_conduction_band_in_HSE06_eV": 4.69}, {"transition": "(-2/-3)", "above_valence_band_eV": {"HSE06": 2.4, "PBE0": 2.8, "r2SCAN": 1.58, "r2SCAN_in_the_large_cell": 1.7}, "below_conduction_band_in_HSE06_eV": 4.16}]}}, "states": [{"method": "HSE06", "charge": 2, "stable_for_fermi_levels_eV": [0.0, 0.11], "net_spin_μB": 4, "structure": "One Al lies between the sites, with 6 O at 1.82 to 1.98 Å. One Al lies between the sites, with 6 O at 1.78 to 1.99 Å. One Si lies on a 4-fold site of Al, with 4 O at 1.62 to 1.66 Å. A 4-fold site of Al is empty, 1.70 Å from the Al, 4.35 Å from the Al and 3.49 Å from the Si. A 4-fold site of Al is empty, 4.43 Å from the Al and 1.80 Å from the Al. A 4-fold site of Al is empty, 1.79 Å from the Al, 1.70 Å from the Al and 5.62 Å from the Si. Its largest moments, in μB, are 0.90 on O, 0.82 on O, 0.58 on O, 0.55 on O, 0.41 on O and 0.40 on O.", "energy_eV": {"HSE06": 449.258}, "of_which_Kumagai_Oba_correction_eV": 0.38, "nearest_atoms": ["Al -0.14 0.00 0.52", "Al 0.51 -0.03 -2.30", "Si -2.10 -0.01 4.29", "O -2.59 0.00 2.75", "O -1.21 -1.37 4.54", "O -1.22 1.35 4.55", "O -3.31 -0.01 5.42", "O 0.24 1.31 -0.89", "O 0.23 -1.31 -0.89", "O 0.92 -1.32 -3.55", "O -0.42 1.41 1.65", "O -0.41 -1.39 1.66", "O -1.14 0.01 -2.99", "O 1.03 0.01 3.84", "O 2.27 0.02 -1.57", "O 0.82 1.52 -3.50", "O -2.03 0.01 0.28", "O 1.84 0.01 0.60", "O 3.38 -0.02 -4.79", "O -1.03 2.83 -2.89"], "next_state_found": {"method": "HSE06", "higher_by_eV": {"HSE06": 0.09}, "net_spin_μB": 4, "structure": "One Al lies between the sites, with 6 O at 1.83 to 1.99 Å. One Al lies between the sites, with 6 O at 1.84 to 1.98 Å. One Si lies on a 4-fold site of Al, with 4 O at 1.62 to 1.66 Å. A 4-fold site of Al is empty, 1.74 Å from the Al, 4.42 Å from the Al and 3.48 Å from the Si. A 4-fold site of Al is empty, 4.39 Å from the Al and 1.63 Å from the Al. A 4-fold site of Al is empty, 1.75 Å from the Al, 1.86 Å from the Al and 5.61 Å from the Si. Its largest moments, in μB, are 0.91 on O, 0.83 on O, 0.76 on O, 0.53 on O and 0.44 on O."}}, {"method": "HSE06", "charge": 1, "stable_for_fermi_levels_eV": [0.11, 0.63], "net_spin_μB": 3, "structure": "One Al lies between the sites, with 6 O at 1.84 to 1.99 Å. One Al lies between the sites, with 6 O at 1.80 to 2.00 Å. One Si lies on a 4-fold site of Al, with 4 O at 1.61 to 1.66 Å. A 4-fold site of Al is empty, 1.73 Å from the Al, 4.43 Å from the Al and 3.49 Å from the Si. A 4-fold site of Al is empty, 4.39 Å from the Al and 1.69 Å from the Al. A 4-fold site of Al is empty, 1.76 Å from the Al, 1.80 Å from the Al and 5.62 Å from the Si. Its largest moments, in μB, are 0.90 on O, 0.82 on O, 0.58 on O and 0.39 on O.", "energy_eV": {"HSE06": 449.364}, "of_which_Kumagai_Oba_correction_eV": 0.021, "nearest_atoms": ["Al -0.15 0.00 0.50", "Al 0.56 0.01 -2.36", "Si -2.11 -0.02 4.31", "O -2.59 -0.01 2.77", "O -1.22 -1.37 4.56", "O -1.23 1.34 4.57", "O -3.32 -0.03 5.44", "O 0.23 -1.31 -0.89", "O 0.23 1.32 -0.88", "O 0.90 -1.38 -3.54", "O 0.90 1.40 -3.53", "O -0.42 1.39 1.67", "O -0.42 -1.40 1.66", "O -1.14 0.01 -2.95", "O 1.02 0.00 3.86", "O 2.29 0.01 -1.54", "O -2.05 0.00 0.30", "O 1.83 0.00 0.61", "O 3.37 -0.02 -4.78"], "next_state_found": {"method": "HSE06", "higher_by_eV": {"HSE06": 0.0}, "net_spin_μB": 1, "structure": "One Al lies between the sites, with 6 O at 1.84 to 1.99 Å. One Al lies between the sites, with 6 O at 1.80 to 2.00 Å. One Si lies on a 4-fold site of Al, with 4 O at 1.61 to 1.66 Å. A 4-fold site of Al is empty, 1.73 Å from the Al, 4.43 Å from the Al and 3.49 Å from the Si. A 4-fold site of Al is empty, 4.39 Å from the Al and 1.69 Å from the Al. A 4-fold site of Al is empty, 1.76 Å from the Al, 1.80 Å from the Al and 5.62 Å from the Si. Its largest moments, in μB, are 0.90 on O, -0.82 on O, 0.58 on O and 0.39 on O. With opposed moments it may be a broken-symmetry stand-in, in which case the true spin state and the gaps to other spins may differ."}}, {"method": "HSE06", "charge": 0, "stable_for_fermi_levels_eV": [0.63, 1.23], "net_spin_μB": 2, "structure": "One Al lies between the sites, with 6 O at 1.83 to 1.98 Å. One Si lies between the sites, with 6 O at 1.70 to 1.97 Å. A 4-fold site of Al is empty, 1.68 Å from the Al and 4.48 Å from the Si. A 4-fold site of Al is empty, 1.81 Å from the Al and 1.89 Å from the Si. A 4-fold site of Al is empty, 4.40 Å from the Al and 1.61 Å from the Si. Those two atoms are 3.03 Å apart. Its largest moments, in μB, are 0.90 on O and 0.83 on O.", "energy_eV": {"HSE06": 449.991}, "of_which_Kumagai_Oba_correction_eV": 0, "nearest_atoms": ["Al -0.55 -0.01 1.40", "Si 0.19 0.01 -1.54", "O -0.22 -1.26 -0.08", "O -0.22 1.27 -0.08", "O 1.75 0.00 -0.88", "O 0.45 -1.33 -2.65", "O 0.45 1.35 -2.65", "O -1.45 0.01 -2.04", "O -0.88 1.41 2.50", "O -0.87 -1.43 2.50", "O 1.37 0.00 1.56", "O 0.59 -0.01 4.75", "O -2.48 -0.01 1.12", "O 2.89 0.01 -3.90"], "next_state_found": {"method": "HSE06", "higher_by_eV": {"HSE06": 0.0}, "net_spin_μB": 0, "structure": "One Al lies between the sites, with 6 O at 1.83 to 1.98 Å. One Si lies between the sites, with 6 O at 1.70 to 1.98 Å. A 4-fold site of Al is empty, 1.68 Å from the Al and 4.48 Å from the Si. A 4-fold site of Al is empty, 1.81 Å from the Al and 1.89 Å from the Si. A 4-fold site of Al is empty, 4.40 Å from the Al and 1.61 Å from the Si. Those two atoms are 3.03 Å apart. Its largest moments, in μB, are 0.90 on O and -0.83 on O. With opposed moments it may be a broken-symmetry stand-in, in which case the true spin state and the gaps to other spins may differ."}}, {"method": "HSE06", "charge": -1, "stable_for_fermi_levels_eV": [1.23, 1.96], "net_spin_μB": 1, "structure": "One Al lies between the sites, with 6 O at 1.83 to 1.97 Å. One Si lies between the sites, with 6 O at 1.69 to 2.00 Å. A 4-fold site of Al is empty, 1.68 Å from the Al and 4.49 Å from the Si. A 4-fold site of Al is empty, 1.80 Å from the Al and 1.90 Å from the Si. A 4-fold site of Al is empty, 4.40 Å from the Al and 1.59 Å from the Si. Those two atoms are 3.04 Å apart. Its largest moments, in μB, are 0.90 on O.", "energy_eV": {"HSE06": 451.218}, "of_which_Kumagai_Oba_correction_eV": 0.298, "nearest_atoms": ["Al -0.55 -0.01 1.40", "Si 0.19 0.01 -1.55", "O -0.22 -1.27 -0.07", "O -0.22 1.27 -0.07", "O 1.74 0.00 -0.87", "O 0.43 -1.35 -2.63", "O 0.43 1.36 -2.63", "O -1.46 0.01 -2.03", "O -0.87 1.41 2.51", "O -0.87 -1.44 2.50", "O 1.37 0.00 1.57", "O 0.59 -0.01 4.76", "O -2.48 -0.01 1.12", "O 2.87 0.01 -3.90"], "next_state_found": {"method": "HSE06", "higher_by_eV": {"HSE06": 0.08}, "net_spin_μB": 1, "structure": "One Al lies between the sites, with 6 O at 1.79 to 2.05 Å. One Al lies between the sites, with 6 O at 1.84 to 1.98 Å. One Si lies on a 4-fold site of Al, with 4 O at 1.62 to 1.67 Å. A 4-fold site of Al is empty, 4.48 Å from the Al, 1.68 Å from the Al and 6.27 Å from the Si. A 4-fold site of Al is empty, 1.92 Å from the Al, 1.81 Å from the Al and 4.48 Å from the Si. A 4-fold site of Al is empty, 1.58 Å from the Al, 4.39 Å from the Al and 2.83 Å from the Si. Its largest moments, in μB, are 0.90 on O."}}, {"method": "HSE06", "charge": -2, "stable_for_fermi_levels_eV": [1.96, 6.57], "net_spin_μB": 0, "structure": "One Si lies between the sites, with 6 O at 1.74 to 1.84 Å. A 4-fold site of Al is empty, 1.75 Å from the Si. A 4-fold site of Al is empty, 1.75 Å from the Si. The two empty sites are 3.49 Å apart.", "energy_eV": {"HSE06": 453.176}, "of_which_Kumagai_Oba_correction_eV": 0.942, "nearest_atoms": ["Si 0.00 0.00 0.00", "O -0.30 -1.33 1.23", "O 0.30 1.33 -1.23", "O -0.30 1.33 1.23", "O 0.30 -1.33 -1.23", "O -1.62 0.00 -0.62", "O 1.62 0.00 0.62", "O -2.75 -0.01 2.50", "O 2.75 0.01 -2.50"], "next_state_found": {"method": "HSE06", "higher_by_eV": {"HSE06": 0.29}, "net_spin_μB": 0, "structure": "One Al lies between the sites, with 6 O at 1.82 to 2.13 Å. One Si lies on a 4-fold site of Al, with 4 O at 1.60 to 1.68 Å. A 4-fold site of Al is empty, 1.79 Å from the Al and 2.80 Å from the Si. A 4-fold site of Al is empty, 1.71 Å from the Al and 4.45 Å from the Si. The two empty sites are 3.49 Å apart. Those two atoms are 3.34 Å apart."}}, {"method": "HSE06", "charge": -4, "stable_for_fermi_levels_eV": null, "net_spin_μB": 0, "structure": "One Al lies between the sites, with 6 O at 1.82 to 1.93 Å. One Si lies between the sites, with 4 O at 1.70 to 1.90 Å and 2 Al at 2.43 Å. A 4-fold site of Al is empty, 1.73 Å from the Al and 4.98 Å from the Si. A 4-fold site of Al is empty, 1.76 Å from the Al and 2.05 Å from the Si. A 6-fold site of Al is empty, 4.83 Å from the Al and 1.60 Å from the Si. Those two atoms are 3.43 Å apart.", "energy_eV": {"HSE06": 467.54}, "of_which_Kumagai_Oba_correction_eV": 3.178}], "search": {"charges_tried": [-4, -3, -2, -1, 0, 1, 2], "r2SCAN_relaxations_in_the_small_cell": 506, "r2SCAN_relaxations_in_the_main_cell": 45, "HSE06_relaxations": 31}, "host_crystal": {"lattice": "relaxed in r²SCAN", "primitive_cell_Å": ["0.0000 2.9092 0.0000", "-1.3529 0.0000 5.4543", "5.9033 -1.4546 -0.0127"], "atoms_Å": ["Al 0.6674 0.0000 1.6106", "Al 3.8830 1.4546 3.8310", "Al 3.7904 0.0000 0.9883", "Al 0.7599 1.4546 4.4533", "O 1.0732 0.0000 3.3170", "O 3.4771 1.4546 2.1246", "O 1.9574 0.0000 0.3608", "O 2.5929 1.4546 5.0808", "O 4.8216 0.0000 4.1177", "O -0.2713 1.4546 1.3239"], "static_permittivity_in_r2SCAN_xx_yy_zz": [8.1, 8.5, 8.4], "supercells": {"small": {"atoms": 100, "nearest_image_Å": 10.2}, "main": {"atoms": 190, "nearest_image_Å": 12.9, "matrix": [[4, -1, 0], [1, -1, -2], [3, 2, 1]], "k_point": [0.188, 0.353, 0.25]}, "large": {"atoms": 380, "nearest_image_Å": 16.2}}}, "notes_on_the_results": {"notes_with_values_in_HSE06_unless_they_name_another_method": ["Si_Al–v_Al(+2) has more of the host's atoms off their sites than at -2, so its further carriers may be held by the rearranged host as much as by the defect.", "Si_Al–v_Al(+1) has another spin within 0.1 eV, so its spin is undecided.", "Si_Al–v_Al(+1) has more of the host's atoms off their sites than at -2, so its further carriers may be held by the rearranged host as much as by the defect.", "Si_Al–v_Al(0) has another spin within 0.1 eV, so its spin is undecided.", "Si_Al–v_Al(0) has more of the host's atoms off their sites than at -2, so its further carriers may be held by the rearranged host as much as by the defect.", "Si_Al–v_Al(-1) has more of the host's atoms off their sites than at -2, so its further carriers may be held by the rearranged host as much as by the defect.", "v_Al(+2) is metastable: in r²SCAN the same atoms are 0.39 eV lower as another defect, which isn't counted and wasn't itself searched. There: One O lies 0.40 Å from a 4-fold site of Al, with 2 O at 1.38 to 1.43 Å. A 3-fold site of O is empty, 1.81 Å from the O. Of the host's other atoms, these have drawn together: Al–O from 3.21 to 2.02 Å. Its largest moments, in μB, are 0.37 on O, 0.29 on O and 0.16 on O.", "v_Al(+2) has another spin within 0.1 eV, so its spin is undecided.", "v_Al(+2) has more bonds between the host's anions than at -3, so its further holes may be held by the rearranged host as much as by the defect.", "v_Al(+1) has more bonds between the host's anions than at -3, so its further holes may be held by the rearranged host as much as by the defect.", "v_Al(0) has another spin within 0.1 eV, so its spin is undecided.", "v_Al(-3) fits a point charge poorly, so its correction may be off by 0.2 eV, by a rough estimate.", "v_Al(+2) has a state in which atoms of the host have joined or left their sites to take the further holes, which isn't counted. It would lie under the less positive charges for a Fermi level below 0.49 eV. The state that is given lies 0.40 eV above it."]}, "run_times": ["search of many r²SCAN relaxations, four at a time, in the small cell, 12 runs (99 to 100 atoms): 685 to 2,860 s each on 16 vCPUs (AMD EPYC).", "r²SCAN relaxation, in the main cell, 46 runs: 33 to 362 s each on 8 vCPUs (AMD EPYC).", "HSE06 band edges, in the primitive cell (10 atoms): 11 s on 32 vCPUs (AMD EPYC).", "r²SCAN band edges, in the primitive cell, 2 runs (10 atoms): 6 to 38 s each on 32 vCPUs (AMD EPYC).", "HSE06 relaxation, in the main cell, 32 runs: 5 to 18 s each on one H100.", "r²SCAN relaxation, in the large cell, 6 runs: 4 to 10 s each on one H100.", "PBE0 relaxation, in the main cell, 6 runs: 5 to 10 s each on one H100.", "PBE0 band edges, in the primitive cell (10 atoms): 12 s on 32 vCPUs (AMD EPYC)."]}